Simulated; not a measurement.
{"material": "amorphous SiO₂/largely crystalline HfO₂ with an oxide layer of 75% Ge and 25% B", "family": "dipole layers between amorphous silica and largely crystalline hafnia", "design": {"dopant": "Ge", "codopant": "B", "share": 25}, "added_cations_1e14_per_cm2": {"B": 1.81, "Ge": 5.44}, "method": "Learned potentials made this structure. NEP89 quenched the two films, and PET-MAD relaxed them, and then, with every mass set to 25 u, melted the middle of the stack at 5000 K, held it at 3200 K for 4.5 ps, cooled it to 1400 K in 9 ps and then to 100 K, and relaxed it. r²SCAN at 500 eV (PAW, Γ point, dipole correction) then relaxed it for up to 12 steps, towards 0.12 eV/Å. Atoms tagged 0 stayed where the potentials put them, and those tagged 2 moved as one body. The undoped stacks' and crystalline oxides' values were calculated beforehand in the DFT code, with the same PAW files. A threshold shift is the vacuum step of a blank, which is the same stack with a layer of HfO₂, less this stack's.", "check_against_measurements": "This method missed its check: for six elements, differences between mean shifts were 0.32 V off, where 0.25 was allowed and predicting no change gives 0.44. That supports a large change's direction, and not its size. The other quantities are unchecked. No measured shift was compared for B. No measured shift was compared for Ge.", "limits": "There is no silicon channel, gate metal or fixed charge, and the layer was put at the interface by hand. The potentials have no explicit long-range electrostatics. PET-MAD's energies favour large dipoles more than r²SCAN's do, so it probably exaggerates differences between layers. The slab's free faces can set its gap. The melt's height is fixed by an assumed volume for each oxide, which the added thickness mostly repeats.", "note": "This is one small glass. Its step scatters from glass to glass by 0.6 to 1.2 V, depending on the layer, so only the mean of many is a prediction. A state's shares are as the DFT code divides it among the atoms, and another division would give other shares.", "zero_of_the_shifts": "The blank only adds HfO₂ to HfO₂, which should shift nothing, yet its vacuum step lies 0.26 ± 0.05 V from that of the stack with no layer, for an unknown cause. So the zero of these shifts is unsure by about that much, and those from the blank were mostly more negative than the measured ones. This layer's mean shift is negative from the blank and positive from the stack with no layer, so the calculation doesn't show which way it moves a threshold.", "threshold_shift_of_all_cells_V": {"mean": -0.161, "standard_error": 0.087, "cells": 124, "mean_from_the_stack_with_no_layer": 0.099}, "r2SCAN": {"vacuum_step_hafnia_less_silica_eV": 0.01, "slab_gap_eV": 2.88, "highest_filled_state_shares": {"O": 0.95, "Si": 0.0, "Hf": 0.05, "Ge": 0.0, "B": 0.0}, "lowest_empty_state_shares": {"O": 0.6, "Si": 0.04, "Hf": 0.03, "Ge": 0.32, "B": 0.01}, "threshold_shift_V": -1.835, "largest_force_left_eV_per_angstrom": 0.075, "dopants": {"B": {"effective_coordination_number": 2.89, "oxygen_bond_angstrom": 1.372, "share_of_its_oxygens_on_Si": 0.17, "share_of_its_oxygens_on_Hf": 0.67}, "Ge": {"effective_coordination_number": 3.96, "oxygen_bond_angstrom": 1.764, "share_of_its_oxygens_on_Si": 0.35, "share_of_its_oxygens_on_Hf": 0.45}}, "Si_O_Si_bridges": 43, "oxygens_on_one_Si": 10, "O_O_bonds": 0}, "structure_from_the_learned_potentials": {"cell_angstrom": [10.5, 10.5, 29.0], "elements": "O Si O O O O O O Si Si O O O Si O O O Si O O Si O O O Si Si O Si Si Si Si O O O O O O Si Si O Si O Si O O O O O Si Si O O O Si O O O Si O O Si O Si O O Si Si O O O O O Hf O O O Hf O O O O O O O O O Hf O Hf O O O O O O O Hf O O O O O Hf O Hf O O O Hf O Hf Hf Hf O O O Hf O Hf Hf O O O Hf Hf O Hf O Hf O O Hf O O O Hf O Hf Hf Hf O Hf O O Ge O O O O O Ge B O O Ge O O O B O O Ge O O O Ge Ge", "tags": "11000011000111110101000110110001100010001001010111000100100101010110100021211122221122221212212211122111121222221212111121122122212211111212211111111111111111111111111", "positions_angstrom": [[0.558, 4.688, 11.673], [0.83, 1.108, 9.348], [7.84, 9.416, 5.744], [8.157, 5.403, 7.533], [1.144, 0.239, 5.99], [3.814, 4.537, 5.731], [6.878, 9.226, 10.776], [6.805, 0.968, 9.749], [5.002, 1.686, 6.266], [2.759, 5.348, 6.694], [5.724, 2.92, 5.52], [3.448, 0.526, 12.066], [4.497, 10.109, 9.823], [3.205, 10.056, 10.765], [8.663, 3.981, 12.553], [2.575, 4.695, 14.229], [7.448, 3.324, 9.041], [9.471, 4.958, 11.54], [1.737, 1.59, 8.113], [3.043, 8.562, 11.32], [8.158, 5.497, 5.905], [0.932, 2.723, 5.792], [3.029, 6.828, 6.112], [9.184, 4.867, 9.963], [9.942, 7.861, 11.741], [9.995, 9.21, 8.796], [9.934, 8.503, 10.251], [1.438, 3.402, 11.31], [6.322, 9.556, 6.31], [4.019, 7.942, 6.728], [8.679, 4.283, 8.583], [4.999, 5.481, 10.142], [9.124, 6.482, 11.872], [1.177, 5.092, 6.592], [6.14, 9.698, 7.928], [0.122, 8.522, 5.748], [0.55, 0.141, 12.787], [4.744, 5.787, 8.59], [5.435, 4.437, 5.975], [9.903, 0.354, 8.846], [3.968, 5.262, 13.66], [5.652, 0.36, 5.649], [0.051, 3.935, 6.37], [3.116, 7.239, 16.228], [9.838, 3.474, 7.765], [5.173, 2.894, 10.272], [8.956, 8.503, 7.784], [1.8, 0.064, 10.144], [2.476, 7.814, 12.629], [6.201, 2.339, 9.162], [4.578, 7.365, 8.164], [5.369, 8.294, 5.896], [9.338, 4.465, 5.416], [3.189, 8.66, 15.462], [8.583, 6.984, 5.505], [2.973, 9.179, 6.637], [0.603, 2.371, 10.354], [1.333, 9.26, 6.594], [5.412, 1.902, 7.811], [2.827, 3.875, 10.673], [9.041, 8.372, 6.162], [7.073, 9.281, 15.67], [1.845, 1.586, 6.493], [8.129, 0.587, 13.188], [5.596, 4.886, 7.537], [4.408, 4.148, 10.92], [6.096, 10.04, 9.54], [3.397, 1.702, 6.083], [10.211, 4.575, 14.957], [3.217, 5.222, 8.276], [0.969, 8.95, 8.151], [6.674, 5.241, 5.276], [6.373, 7.819, 23.298], [2.542, 1.24, 14.668], [10.329, 6.081, 23.671], [6.556, 6.045, 19.933], [4.346, 0.938, 16.333], [8.874, 2.492, 19.818], [2.271, 9.577, 23.718], [5.076, 9.568, 23.667], [2.59, 4.321, 21.894], [10.37, 4.332, 21.708], [3.914, 9.374, 20.041], [4.329, 4.332, 17.903], [2.272, 6.071, 23.712], [7.846, 0.822, 21.907], [6.372, 0.82, 23.294], [7.518, 9.573, 23.724], [7.917, 6.233, 18.377], [10.376, 0.824, 21.711], [2.558, 9.851, 16.394], [10.322, 2.584, 23.662], [2.596, 0.822, 21.903], [6.507, 9.505, 19.654], [5.126, 7.814, 21.709], [7.848, 7.826, 21.913], [5.552, 4.011, 16.245], [6.044, 2.057, 16.637], [6.151, 2.275, 19.521], [5.119, 4.318, 21.701], [2.266, 2.576, 23.713], [8.489, 0.644, 17.951], [5.019, 0.469, 19.527], [9.426, 9.607, 20.165], [2.578, 2.967, 18.403], [10.378, 7.838, 21.718], [7.397, 3.714, 15.154], [7.842, 4.328, 21.901], [3.71, 6.071, 22.185], [7.513, 2.573, 23.713], [8.96, 6.076, 22.197], [1.122, 4.325, 23.291], [1.765, 3.219, 15.17], [5.125, 0.815, 21.706], [1.387, 7.063, 18.515], [5.075, 6.064, 23.663], [7.359, 9.4, 17.716], [1.799, 4.527, 17.007], [10.339, 7.926, 19.482], [10.158, 0.941, 19.57], [5.071, 2.572, 23.66], [3.558, 1.228, 18.112], [10.26, 10.205, 15.454], [1.128, 7.826, 23.301], [1.122, 0.825, 23.296], [2.509, 8.711, 13.998], [3.711, 9.572, 22.19], [7.518, 6.07, 23.722], [8.956, 2.577, 22.188], [9.242, 6.308, 19.91], [10.328, 9.584, 23.682], [3.706, 2.572, 22.183], [3.761, 2.892, 20.061], [5.025, 5.359, 14.861], [0.441, 6.609, 15.877], [7.58, 2.408, 18.271], [0.564, 10.075, 18.25], [6.368, 4.321, 23.289], [5.262, 7.702, 19.671], [8.964, 9.577, 22.202], [2.596, 7.824, 21.906], [5.295, 4.408, 19.638], [1.234, 1.923, 16.8], [4.027, 6.092, 20.016], [2.084, 0.954, 13.035], [4.644, 4.315, 12.5], [3.509, 6.618, 12.885], [6.152, 9.085, 13.441], [8.906, 8.049, 18.034], [3.753, 2.909, 15.905], [0.962, 0.171, 16.678], [6.066, 9.192, 14.814], [6.352, 7.521, 17.892], [4.698, 9.361, 15.28], [8.836, 3.615, 14.275], [9.043, 8.812, 12.71], [6.9, 4.363, 17.952], [1.685, 2.667, 12.759], [10.004, 5.599, 15.927], [1.14, 2.237, 19.469], [9.03, 5.496, 16.824], [7.489, 9.582, 12.419], [9.946, 2.198, 14.421], [0.912, 7.555, 12.323], [5.49, 10.325, 17.61], [1.767, 6.328, 16.999], [9.742, 0.488, 13.943]]}, "structure_after_r2SCAN": {"cell_angstrom": [10.5, 10.5, 29.0], "elements": "O Si O O O O O O Si Si O O O Si O O O Si O O Si O O O Si Si O Si Si Si Si O O O O O O Si Si O Si O Si O O O O O Si Si O O O Si O O O Si O O Si O Si O O Si Si O O O O O Hf O O O Hf O O O O O O O O O Hf O Hf O O O O O O O Hf O O O O O Hf O Hf O O O Hf O Hf Hf Hf O O O Hf O Hf Hf O O O Hf Hf O Hf O Hf O O Hf O O O Hf O Hf Hf Hf O Hf O O Ge O O O O O Ge B O O Ge O O O B O O Ge O O O Ge Ge", "tags": "11000011000111110101000110110001100010001001010111000100100101010110100021211122221122221212212211122111121222221212111121122122212211111212211111111111111111111111111", "positions_angstrom": [[0.488, 4.712, 11.656], [0.79, 1.146, 9.333], [7.84, 9.416, 5.744], [8.157, 5.403, 7.533], [1.144, 0.239, 5.99], [3.814, 4.537, 5.731], [6.822, 9.182, 10.713], [6.781, 0.97, 9.764], [5.002, 1.686, 6.266], [2.759, 5.348, 6.694], [5.724, 2.92, 5.52], [3.392, 0.536, 12.032], [4.461, 10.158, 9.775], [3.168, 10.096, 10.712], [8.533, 3.97, 12.393], [2.35, 4.848, 14.053], [7.448, 3.324, 9.041], [9.403, 4.986, 11.496], [1.737, 1.59, 8.113], [2.932, 8.595, 11.188], [8.158, 5.497, 5.905], [0.932, 2.723, 5.792], [3.029, 6.828, 6.112], [9.198, 4.948, 9.905], [9.834, 7.873, 11.728], [9.995, 9.21, 8.796], [9.861, 8.523, 10.242], [1.373, 3.442, 11.254], [6.322, 9.556, 6.31], [4.019, 7.942, 6.728], [8.679, 4.283, 8.583], [4.98, 5.474, 10.138], [9.02, 6.495, 11.854], [1.177, 5.092, 6.592], [6.14, 9.698, 7.928], [0.122, 8.522, 5.748], [0.413, 0.205, 12.628], [4.744, 5.787, 8.59], [5.435, 4.437, 5.975], [9.903, 0.354, 8.846], [3.788, 5.341, 13.532], [5.652, 0.36, 5.649], [0.051, 3.935, 6.37], [2.903, 7.291, 16.074], [9.838, 3.474, 7.765], [5.134, 2.9, 10.248], [8.956, 8.503, 7.784], [1.763, 0.125, 10.125], [2.372, 7.85, 12.5], [6.192, 2.342, 9.169], [4.578, 7.365, 8.164], [5.369, 8.294, 5.896], [9.338, 4.465, 5.416], [3.007, 8.723, 15.342], [8.583, 6.984, 5.505], [2.973, 9.179, 6.637], [0.527, 2.426, 10.294], [1.333, 9.26, 6.594], [5.412, 1.902, 7.811], [2.761, 3.885, 10.586], [9.041, 8.372, 6.162], [6.881, 9.477, 15.518], [1.845, 1.586, 6.493], [7.995, 0.608, 13.024], [5.596, 4.886, 7.537], [4.34, 4.143, 10.884], [6.065, 10.047, 9.526], [3.397, 1.702, 6.083], [9.996, 4.649, 14.78], [3.217, 5.222, 8.276], [0.969, 8.95, 8.151], [6.674, 5.241, 5.276], [6.009, 8.002, 23.04], [2.371, 1.218, 14.584], [9.966, 6.264, 23.413], [6.24, 6.228, 19.675], [4.125, 1.064, 16.119], [8.564, 2.669, 19.6], [1.907, 9.76, 23.46], [4.712, 9.751, 23.409], [2.226, 4.504, 21.636], [10.006, 4.515, 21.45], [3.589, 9.564, 19.776], [4.041, 4.449, 17.658], [1.908, 6.254, 23.454], [7.482, 1.005, 21.649], [6.008, 1.003, 23.036], [7.154, 9.756, 23.466], [7.625, 6.412, 18.127], [10.013, 1.006, 21.453], [2.345, 9.874, 16.285], [9.958, 2.767, 23.404], [2.232, 1.005, 21.645], [6.198, 9.687, 19.468], [4.763, 7.996, 21.451], [7.484, 8.009, 21.655], [5.295, 4.136, 16.056], [5.798, 2.2, 16.434], [5.86, 2.452, 19.27], [4.755, 4.501, 21.443], [1.902, 2.759, 23.455], [8.244, 0.849, 17.711], [4.708, 0.658, 19.306], [9.033, 9.764, 19.885], [2.256, 3.1, 18.213], [10.014, 8.021, 21.46], [7.186, 3.762, 14.958], [7.478, 4.511, 21.643], [3.346, 6.254, 21.926], [7.149, 2.756, 23.455], [8.596, 6.259, 21.939], [0.758, 4.508, 23.033], [1.585, 3.31, 14.968], [4.761, 0.998, 21.448], [1.074, 7.166, 18.302], [4.711, 6.247, 23.405], [7.117, 9.586, 17.587], [1.53, 4.619, 16.795], [10.037, 8.102, 19.25], [9.817, 1.094, 19.34], [4.707, 2.754, 23.402], [3.293, 1.404, 17.854], [10.105, 10.242, 15.283], [0.764, 8.009, 23.043], [0.759, 1.008, 23.038], [2.382, 8.77, 13.846], [3.348, 9.755, 21.932], [7.154, 6.252, 23.464], [8.592, 2.76, 21.93], [8.919, 6.491, 19.661], [9.964, 9.767, 23.424], [3.342, 2.755, 21.925], [3.453, 3.043, 19.819], [4.84, 5.54, 14.715], [0.211, 6.701, 15.66], [7.306, 2.602, 18.043], [0.302, 10.188, 18.087], [6.004, 4.504, 23.031], [4.935, 7.884, 19.424], [8.6, 9.76, 21.944], [2.233, 8.007, 21.648], [4.993, 4.597, 19.401], [1.01, 2.011, 16.58], [3.707, 6.267, 19.733], [1.974, 0.933, 12.948], [4.496, 4.299, 12.468], [3.422, 6.663, 12.672], [5.983, 9.098, 13.321], [8.643, 8.195, 17.766], [3.56, 3.042, 15.581], [0.777, 0.248, 16.52], [5.872, 9.282, 14.692], [6.077, 7.726, 17.665], [4.508, 9.412, 15.144], [8.648, 3.649, 14.134], [8.933, 8.816, 12.698], [6.612, 4.542, 17.722], [1.642, 2.676, 12.678], [9.773, 5.693, 15.73], [0.819, 2.36, 19.24], [8.782, 5.607, 16.612], [7.372, 9.567, 12.368], [9.785, 2.25, 14.243], [0.815, 7.556, 12.241], [5.245, 10.494, 17.41], [1.509, 6.422, 16.81], [9.6, 0.536, 13.793]]}, "run_times": ["melt and quench of 2 cells with the learned potential PET-MAD, 64 runs (167 atoms): 2,628 to 5,734 s each on 4 vCPUs (AMD EPYC, Intel Xeon).", "r²SCAN relaxation, 127 runs (167 atoms): 89 to 947 s each on 16 vCPUs (AMD EPYC, Intel Xeon).", "HSE06 single point, 4 runs (167 atoms): 550 to 1,149 s each on 16 vCPUs (AMD EPYC, Intel Xeon)."]}